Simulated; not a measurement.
{"formula": "ZnInGaO4", "space_group": "R3m", "property": "point defect", "of": {"defect": "Ce on Zn's site"}, "method": {"name": "r²SCAN supercell at one k-point, searched from several starting structures in PBEsol, corrected for its size, and set against HSE06's band edges, with the energies of the states that are stable or nearly so from a larger supercell of 175 atoms", "program": "VASP 6.6.1, with our DFT code for the band edges and the permittivity, and pydefect 0.10.1 for the correction", "known_error": "Levels of a 4f shell weren't checked against measurement, but in r²SCAN Eu's lay 1.1 and 2.9 eV nearer the valence band, in two crystals, than an empirical model of spectra puts them; formation energies were 0.5 eV off for Schottky and Frenkel pairs, nearly all in halides, and a like calculation of neutral oxygen vacancies was 0.8 eV off; those tests had no larger supercell."}, "notes": ["Charges from +2 to 0 were calculated, in a supercell of 63 atoms whose images lie 9.9 Å apart. There, at one mean-value k-point, away from Γ, VASP relaxed eleven defect structures with PBEsol, and then, with r²SCAN, the best at each charge that the defect held. A relaxation stops, often at its first step in the second functional, once it is predicted to gain under 4 meV more in the first or 8 meV in the second, and that gain is counted. One that runs out of steps may have up to 50 meV left. The size correction (after Kumagai and Oba) uses a static permittivity of 9.4 to 13.0 by axis.", "Where Ce has a partly filled d or f shell, its levels are less sure, since r²SCAN misplaces such a shell. Spin–orbit coupling is left out, though it is strong in the f shell of Ce.", "The remaining notes are on the crystal's structure and ground state.", "The gap of an oxide of Zn, Cd, In or tetravalent Sn in r²SCAN is often half the real one."], "caution": "Some of these results are doubtful; see the notes after them.", "values": {"host_band_gap_eV": 3.01, "stable_charges": [2, 1], "further_charges_may_be_stable": true, "transition_levels": [{"charges": "+2/+1", "above_valence_band_eV": null, "below_conduction_band_eV": null}], "formation_energy_with_fermi_level_at_valence_band_top_eV": {"+2": -3.64, "+1": null}, "formation_energy_with_fermi_level_in_mid_gap_eV": null, "growth_for_these_energies": {"favours_the_defect": "most", "chemical_potentials_from_elements_at_0_K_eV": {"Ce": -5.02, "Zn": -0.21}, "in_equilibrium_with": ["the phases into which the crystal would decompose, in its place", "solid In₂O₃ from the Materials Project", "solid ZnO from the Materials Project", "solid CeO₂ from the Materials Project", "solid InO from Alexandria"]}, "unpaired_electrons": {"+2": 0, "+1": 1}}, "structure": {"cell": {"a": 3.311, "c": 25.764}, "sites": [["Zn", "3a", 0, 0, 0], ["In", "3a", 0, 0, 0.2157], ["Ga", "3a", 0, 0, 0.4316], ["O", "3a", 0, 0, 0.0977], ["O", "3a", 0, 0, 0.3553], ["O", "3a", 0, 0, 0.5074], ["O", "3a", 0, 0, 0.9235]], "relaxed_in": "r²SCAN", "starting_structure": "a calculated one from the Materials Project"}, "ground_state": {"method": "r²SCAN", "program": "our DFT code", "energy_above_hull_meV_per_atom": 22, "magnetic_order": "none"}, "notes_on_the_results": {"notes": ["Aligned by the mean electrostatic potential, HSE06's valence-band top lies 0.96 eV below r²SCAN's, and its conduction-band bottom 0.29 eV above r²SCAN's, whose gap is 1.76 eV with the supercell's settings. Unless it is said below, a deep level stays put while those edges move, so its depth changes by that edge's shift.", "With r²SCAN, VASP also relaxed the states that are stable or nearly so in a larger supercell, of 175 atoms whose images lie 12.8 Å apart, and corrected them likewise. That changed their energies by −0.09 eV at +2 and −0.10 eV at +1 with the electron trapped. The results include those changes, while the structures, the relaxation that follows a capture and any other state's energy are the first cell's. Counting from the valence-band top, the first cell alone gave (+2/+1) at 1.44 eV; (+1/0) not settled. Not all of that is settled. A still larger cell might move the formation energy by up to as much again, either way.", "It isn't known whether the defect can turn negative.", "At a charge of +2, it has 5 O at 2.09 to 2.45 Å, where Zn had 5 O at 1.97 to 2.52 Å. At a charge of +1 the defect has the localised electron. 98% of its orbital is on one Ce. The Ce's 5 bonds to O, of 2.09 to 2.45 Å, lengthen by between 0.05 and 0.07 Å.", "These energies put the crystal 22 meV per atom above its competing phases of other formulas, which is within the functional's error, so it is taken as level with them, which narrows the chemical potentials' range or fixes them.", "The following capture's numbers are only for information, and aren't settled, since the energy of one of its two charges isn't. At a charge of +1 the defect can capture a hole from the valence-band top, which frees 1.43 eV. The atoms then move, by 1.1 amu^½ Å in mass-weighted distance, and give 0.62 eV to phonons, so the emission peaks at 0.81 eV. Of that relaxation, 0.33 eV is the correction for the cell's size, mostly for the ions' polarisation beyond it. The motion and its forces are only those within the cell. By the forces that set off that motion, the phonons' mean energy is 67 meV, and so the Huang–Rhys factor is 9.3. That makes the band 0.48 eV wide at half its height in the cold, and 0.52 eV at 300 K. The two states' parabolas cross 0.26 eV up, which is the classical barrier to capture without light. Any error in HSE06's gap passes into these energies.", "At a charge of +1 the electron settles deeply on Ce, whose empty levels r²SCAN may put far too low, so that charge's energy and levels aren't settled. Whether a charge more negative than +1 is stable isn't known, since that turns on an energy that this method can't give.", "These numbers aren't settled, and are only for information. With the Fermi level at the valence-band top, the formation energy came out at −2.20 eV at a charge of +1 and 0.78 eV or less at 0. A bound isn't a run's energy, but that of the next charge with a weakly bound carrier added. A localised carrier's energy is from an orbital of the distorted cell without it, and moves with its band edge from r²SCAN to HSE06. Counted from the valence-band top, the runs put the level (+2/+1) at 1.43 eV. In mid-gap the formation energy came out at −0.70 eV.", "O₂ is taken as no richer than at 1000 K and 1 bar, and all else is at 0 K. With the Fermi level less than 1.82 eV above the valence-band top its energy is below zero, so it would form until it had pushed the Fermi level back.", "Only the nearest neighbours are listed, so longer bonds may be left out. HSE06 often makes so wide a gap too narrow, by a few tenths of an eV or, in the widest, by over 2 eV, so levels may lie further from one edge or both than is given, and one just inside the true gap may be missed. The edges' error also passes into the formation energies of charged states, and of those with a shallow or localised carrier.", "The functionals r²SCAN and HSE06 agree that this defect can turn positive (a donor level), but not on its charges: in r²SCAN it is stable at a charge of +2 and +1; in HSE06 at +2, +1 and 0. A level counts here however deep it is, and needn't dope the crystal. In r²SCAN a state at a disputed charge isn't counted, so that difference may not be real. Further charges may be stable in each. No level has a value in two of them. These results aren't independent: the hybrid starts from r²SCAN's structures and spins and tries no other charge, and r²SCAN takes HSE06's band edges. The defect wasn't calculated in DD-RSH-CAM.", "Across a series of dopants on Zn's site in this crystal, r²SCAN, HSE06 and DD-RSH-CAM mostly agree on the trend of the levels that all three give as values. Among 15 dopants, 74 pairs of those levels have the same charges and lie at least 5% of the gap apart in some functional, and all three put 62 of these pairs in the same order. That leaves out any level that one of them doesn't settle, on which they may agree less. On whether a dopant can turn positive, negative, both or neither anywhere in the gap, they agree for 13 of the 15 whose stable charges all three give."]}, "run_times": {"this_property": ["Our DFT code, r²SCAN single point (7 atoms, 121 k-points): 4 s on 4 vCPUs (AMD EPYC).", "Our DFT code, HSE06 single point with band energies (7 atoms, 121 k-points, bands at 3 k-points): 31 s on 16 vCPUs (AMD EPYC).", "Our DFT code, r²SCAN single point with band energies (7 atoms, 432 k-points, bands at 4 k-points): 5 s on 4 vCPUs (AMD EPYC).", "Our DFT code, r²SCAN DFPT Γ-point phonons, permittivity and Born charges with their ground state (7 atoms, 256 k-points, further k-points of its own for the field's response): 15 s on 16 vCPUs (AMD EPYC).", "pydefect, finite-size charge corrections, 15 runs: 2 to 5 s each on 4 vCPUs, summing to 35 s.", "Its runs, timed or not, include those on the perfect crystal, and any on an element, but not those behind its hull of competing phases."]}}